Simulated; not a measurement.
{"formula": "NaGdS2", "space_group": "R-3m", "property": "band gap and magnetic moments under pressure", "method": {"name": "r²SCAN, from cells of slightly less and more volume with the shape and atoms relaxed, at 0 K", "program": "dft", "known_error": "In our tests of r²SCAN on nine mostly stiff crystals without moments, the gap's dE/d ln V was on average 1.0 eV from the measured one and its dE/dP 7 meV per GPa, though a soft crystal's error per GPa can be many times that, and those tests say nothing of a magnet's slopes."}, "notes": ["The remaining notes are on the crystal's structure and ground state.", "The gap in r²SCAN is typically 20 to 30% too narrow, by our tests.", "r²SCAN can choose the wrong magnetic order, or give one to a crystal that really has none."], "caution": "The crystal's structure or ground state is in some doubt; see the notes after the results.", "values": {"gap_slope_with_pressure_meV_per_GPa": -45.1, "gap_slope_with_log_volume_eV": 2.08, "least_direct_gap_slope_with_log_volume_eV": 2.08, "log_moment_slope_with_log_volume": 0.01, "hydrostatic_bulk_modulus_GPa": 46.1}, "structure": {"cell": {"a": 4.023, "c": 19.85}, "sites": [["Na", "3a", 0, 0, 0], ["Gd", "3b", 0, 0, 0.5], ["S", "6c", 0, 0, 0.2434]], "relaxed_in": "r²SCAN", "starting_structure": "a measured one from the Crystallography Open Database"}, "ground_state": {"method": "r²SCAN", "program": "dft", "energy_above_hull_meV_per_atom": 0, "band_gap_eV": 2.69, "magnetic_order": "antiferromagnetic"}, "notes_on_the_results": {"notes": ["With 2% less and more volume (steps of 0.02 in ln V), and the shape and atoms relaxed, in the same magnetic order, the pressure changes by +0.97 and −0.88 GPa, which is a bulk modulus of 46.1 GPa. Each 1% of volume changes a by 0.24% and c by 0.51%.", "The r²SCAN gap changes by −42 meV when squeezed and by +41 meV when stretched, so dE/d ln V is 2.08 eV and dE/dP is −45.1 meV per GPa.", "The gap stays direct, so the least direct gap has nearly the same slope.", "The integral of the spin density's size, which is 1.78 μB per atom, changes by −0.02% when squeezed and by +0.02% when stretched, so d ln m/d ln V is 0.01.", "The remaining notes are on the crystal's structure and ground state.", "Learned potentials relaxed some other structures of this formula and put them higher, and DFT didn't calculate them, so one may still be lower."]}, "run_times": {"this_property": ["r²SCAN relaxation in a fixed cell, 7 runs (8 atoms, 224 k-points, spin-polarised): from 9 s (2 steps) to 19 s (3 steps) on 16 vCPUs (AMD EPYC), summing to 99 s.", "r²SCAN single point with band energies, 3 runs (8 atoms, 224 k-points, spin-polarised): from 13 s (bands at 72 k-points) to 17 s (bands at 55 k-points) on 16 vCPUs (AMD EPYC), summing to 43 s.", "Together these used 38 vCPU-minutes."]}}